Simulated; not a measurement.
{"series": "Ions by the loss of Cp from TiCpX2, in the gas", "what_changes": "the ligand X", "about": "These values are gathered from the members' own records, and the series may have further members that aren't given here. A pair of members is compared in the methods that have both. The methods disagree on it if two put it in opposite orders, each by more than any stated margin, and it's otherwise too close to tell if one is within that margin. Signs are counted likewise. A percentage is null where the mean size is within the margin. Agreement between methods doesn't show that they're right.", "quantities": [{"quantity": "the threshold at 0 K of dissociative attachment, with the electron on what is lost, in eV", "methods_and_checks": ["A threshold is the least energy that an electron has to bring for the parts at rest, with no barrier or resonance calculated, and a negative one means that the step gives out energy. Single points in PySCF, in a triple-zeta basis with diffuse functions (quadruple zeta for CCSD(T)), on ωB97X-D3(BJ) structures, with a shared spin–orbit shift and, unless the value is vertical, zero-point energy. A member may never have been made. Each ion has the lowest form that any start reached. Other isomers weren't searched for, and may lie lower. Thresholds of attachment aren't checked against measurements."], "members": [{"member": "e⁻ + TiCpH2 → TiH2 + Cp⁻ (X = H)", "note": "ωB97M-V is 0.36 eV from CCSD(T) for this value, so the main value is unsure.", "ωB97M-V": 2.26, "PBE0-D3(BJ)": 2.3, "r²SCAN-D4": 2.33, "B2GP-PLYP-D3(BJ)": 2.39, "CCSD(T)": 2.62}, {"member": "e⁻ + TiCpMe2 → TiMe2 + Cp⁻ (X = Me)", "ωB97M-V": 2.32, "PBE0-D3(BJ)": 2.31, "r²SCAN-D4": 2.3, "B2GP-PLYP-D3(BJ)": 2.42, "CCSD(T)": 2.63}, {"member": "e⁻ + TiCpF2 → TiF2 + Cp⁻ (X = F)", "ωB97M-V": 2.33, "PBE0-D3(BJ)": 2.36, "r²SCAN-D4": 2.42, "B2GP-PLYP-D3(BJ)": 2.37, "CCSD(T)": 2.57}, {"member": "e⁻ + TiCpCl2 → TiCl2 + Cp⁻ (X = Cl)", "ωB97M-V": 2.16, "PBE0-D3(BJ)": 2.27, "r²SCAN-D4": 2.36, "B2GP-PLYP-D3(BJ)": 2.31, "CCSD(T)": 2.48}, {"member": "e⁻ + TiCpBr2 → TiBr2 + Cp⁻ (X = Br)", "ωB97M-V": 2.12, "PBE0-D3(BJ)": 2.25, "r²SCAN-D4": 2.33, "B2GP-PLYP-D3(BJ)": 2.31, "CCSD(T)": 2.47}, {"member": "e⁻ + TiCp(NH2)2 → Ti(NH2)2 + Cp⁻ (X = NH2, amido)", "ωB97M-V": 2.43, "PBE0-D3(BJ)": 2.41, "r²SCAN-D4": 2.41, "B2GP-PLYP-D3(BJ)": 2.51, "CCSD(T)": 2.69}, {"member": "e⁻ + TiCp(OH)2 → Ti(OH)2 + Cp⁻ (X = OH, hydroxo)", "ωB97M-V": 2.22, "PBE0-D3(BJ)": 2.24, "r²SCAN-D4": 2.31, "B2GP-PLYP-D3(BJ)": 2.22, "CCSD(T)": 2.42}, {"member": "e⁻ + TiCp(OMe)2 → Ti(OMe)2 + Cp⁻ (X = OMe, methoxo)", "ωB97M-V": 2.24, "PBE0-D3(BJ)": 2.24, "r²SCAN-D4": 2.31, "B2GP-PLYP-D3(BJ)": 2.25}], "agreement": {"margin": 0.05, "all methods": {"on_each_member's_sign": {"agree": 8, "disagree": 0}, "on_each_pair's_order": {"agree": 9, "disagree": 6, "too_close_to_tell": 13}}, "PBE0-D3(BJ) against ωB97M-V": {"on_each_member's_sign": {"agree": 8, "disagree": 0}, "on_each_pair's_order": {"agree": 14, "disagree": 0, "too_close_to_tell": 14}, "mean_difference": 0.0375, "mean_absolute_difference_as_percent_of_the_mean_size": 2.0, "mean_absolute_difference_in_changes_between_members_as_percent_of_their_mean_size": 53.3}, "r²SCAN-D4 against ωB97M-V": {"on_each_member's_sign": {"agree": 8, "disagree": 0}, "on_each_pair's_order": {"agree": 10, "disagree": 1, "too_close_to_tell": 17}, "mean_difference": 0.0862, "mean_absolute_difference_as_percent_of_the_mean_size": 4.3, "mean_absolute_difference_in_changes_between_members_as_percent_of_their_mean_size": 83.5}, "B2GP-PLYP-D3(BJ) against ωB97M-V": {"on_each_member's_sign": {"agree": 8, "disagree": 0}, "on_each_pair's_order": {"agree": 17, "disagree": 4, "too_close_to_tell": 7}, "mean_difference": 0.0875, "mean_absolute_difference_as_percent_of_the_mean_size": 3.9, "mean_absolute_difference_in_changes_between_members_as_percent_of_their_mean_size": 69.5}, "CCSD(T) against ωB97M-V": {"on_each_member's_sign": {"agree": 7, "disagree": 0}, "on_each_pair's_order": {"agree": 14, "disagree": 1, "too_close_to_tell": 6}, "mean_difference": 0.291, "mean_absolute_difference_as_percent_of_the_mean_size": 12.9, "mean_absolute_difference_in_changes_between_members_as_percent_of_their_mean_size": 55.5}}}, {"quantity": "the threshold at 0 K of dissociative ionisation, in eV", "methods_and_checks": ["A threshold is the least energy that an electron has to bring for the parts at rest, with no barrier or resonance calculated, and a negative one means that the step gives out energy. Single points in PySCF, in a triple-zeta basis with diffuse functions (quadruple zeta for CCSD(T)), on ωB97X-D3(BJ) structures, with a shared spin–orbit shift and, unless the value is vertical, zero-point energy. A member may never have been made. Each ion has the lowest form that any start reached. Other isomers weren't searched for, and may lie lower. The check that follows covers only the members that are marked as within it. On 16 measured thresholds of dissociative ionisation (of halomethanes, three hydrides and three carbonyls), ωB97M-V is off by a mean of 0.25 eV (2.1%), which passes the limit of 3% that was set beforehand, as do its trends."], "members": [{"member": "e⁻ + TiCpH2 → TiH2⁺ (rearranged) + Cp + 2 e⁻ (X = H)", "note": "TiH2⁺ has 1 new H–H contact at a bonding distance (0.77 Å). So this value isn't comparable with an intact ion's. ωB97M-V is 0.60 eV from CCSD(T) for this value, so the main value is unsure.", "ωB97M-V": 10.95, "PBE0-D3(BJ)": 10.89, "r²SCAN-D4": 10.92, "B2GP-PLYP-D3(BJ)": 11.05, "CCSD(T)": 11.55}, {"member": "e⁻ + TiCpMe2 → TiMe2⁺ + Cp + 2 e⁻ (X = Me)", "note": "ωB97M-V is 0.40 eV from CCSD(T) for this value, so the main value is unsure.", "ωB97M-V": 10.76, "PBE0-D3(BJ)": 10.72, "r²SCAN-D4": 10.69, "B2GP-PLYP-D3(BJ)": 10.96, "CCSD(T)": 11.16}, {"member": "e⁻ + TiCpF2 → TiF2⁺ + Cp + 2 e⁻ (X = F)", "ωB97M-V": 11.96, "PBE0-D3(BJ)": 11.98, "r²SCAN-D4": 11.98, "B2GP-PLYP-D3(BJ)": 12.1, "CCSD(T)": 12.26}, {"member": "e⁻ + TiCpBr2 → TiBr2⁺ + Cp + 2 e⁻ (X = Br)", "ωB97M-V": 12.01, "PBE0-D3(BJ)": 11.95, "r²SCAN-D4": 11.83, "B2GP-PLYP-D3(BJ)": 12.12, "CCSD(T)": 12.28}, {"member": "e⁻ + TiCp(NH2)2 → Ti(NH2)2⁺ + Cp + 2 e⁻ (X = NH2, amido)", "note": "ωB97M-V is 0.35 eV from CCSD(T) for this value, so the main value is unsure.", "ωB97M-V": 10.54, "PBE0-D3(BJ)": 10.48, "r²SCAN-D4": 10.45, "B2GP-PLYP-D3(BJ)": 10.69, "CCSD(T)": 10.89}, {"member": "e⁻ + TiCp(OMe)2 → Ti(OMe)2⁺ + Cp + 2 e⁻ (X = OMe, methoxo)", "ωB97M-V": 10.37, "PBE0-D3(BJ)": 10.35, "r²SCAN-D4": 10.33, "B2GP-PLYP-D3(BJ)": 10.42}], "agreement": {"margin": 0.05, "all methods": {"on_each_member's_sign": {"agree": 6, "disagree": 0}, "on_each_pair's_order": {"agree": 14, "disagree": 0, "too_close_to_tell": 1}}, "PBE0-D3(BJ) against ωB97M-V": {"on_each_member's_sign": {"agree": 6, "disagree": 0}, "on_each_pair's_order": {"agree": 14, "disagree": 0, "too_close_to_tell": 1}, "mean_difference": -0.0367, "mean_absolute_difference_as_percent_of_the_mean_size": 0.4, "mean_absolute_difference_in_changes_between_members_as_percent_of_their_mean_size": 4.3}, "r²SCAN-D4 against ωB97M-V": {"on_each_member's_sign": {"agree": 6, "disagree": 0}, "on_each_pair's_order": {"agree": 14, "disagree": 0, "too_close_to_tell": 1}, "mean_difference": -0.065, "mean_absolute_difference_as_percent_of_the_mean_size": 0.6, "mean_absolute_difference_in_changes_between_members_as_percent_of_their_mean_size": 9.6}, "B2GP-PLYP-D3(BJ) against ωB97M-V": {"on_each_member's_sign": {"agree": 6, "disagree": 0}, "on_each_pair's_order": {"agree": 14, "disagree": 0, "too_close_to_tell": 1}, "mean_difference": 0.125, "mean_absolute_difference_as_percent_of_the_mean_size": 1.1, "mean_absolute_difference_in_changes_between_members_as_percent_of_their_mean_size": 7.4}, "CCSD(T) against ωB97M-V": {"on_each_member's_sign": {"agree": 5, "disagree": 0}, "on_each_pair's_order": {"agree": 9, "disagree": 0, "too_close_to_tell": 1}, "mean_difference": 0.384, "mean_absolute_difference_as_percent_of_the_mean_size": 3.4, "mean_absolute_difference_in_changes_between_members_as_percent_of_their_mean_size": 18.4}}}, {"quantity": "the threshold at 0 K of dissociative attachment, with the electron on what remains, in eV", "methods_and_checks": ["A threshold is the least energy that an electron has to bring for the parts at rest, with no barrier or resonance calculated, and a negative one means that the step gives out energy. Single points in PySCF, in a triple-zeta basis with diffuse functions (quadruple zeta for CCSD(T)), on ωB97X-D3(BJ) structures, with a shared spin–orbit shift and, unless the value is vertical, zero-point energy. A member may never have been made. Each ion has the lowest form that any start reached. Other isomers weren't searched for, and may lie lower. Thresholds of attachment aren't checked against measurements."], "members": [{"member": "e⁻ + TiCpH2 → TiH2⁻ + Cp (X = H)", "note": "The doublet of TiH2⁻ lies too close to its quartet to be sure of its spin.", "ωB97M-V": 3.5, "PBE0-D3(BJ)": 3.37, "r²SCAN-D4": 3.34, "B2GP-PLYP-D3(BJ)": 3.72, "CCSD(T)": 3.84}, {"member": "e⁻ + TiCpMe2 → TiMe2⁻ + Cp (X = Me)", "note": "In ωB97M-V, TiMe2⁻ is a mixture of spins (⟨S²⟩ is 1.05, against 0.75 for a pure doublet), and no energy is corrected for that.", "ωB97M-V": 3.58, "PBE0-D3(BJ)": 3.58, "r²SCAN-D4": 3.54, "B2GP-PLYP-D3(BJ)": 3.85, "CCSD(T)": 3.8}, {"member": "e⁻ + TiCpF2 → TiF2⁻ + Cp (X = F)", "ωB97M-V": 3.04, "PBE0-D3(BJ)": 3.24, "r²SCAN-D4": 3.28, "B2GP-PLYP-D3(BJ)": 3.22, "CCSD(T)": 3.28}, {"member": "e⁻ + TiCpBr2 → TiBr2⁻ + Cp (X = Br)", "note": "The methods disagree on the spin of TiBr2⁻: in CCSD(T) the doublet, at the neutral's structure, is 0.09 eV below the relaxed quartet that is given, in electronic energy. The methods disagree on the spin of TiBr2⁻: the doublet is lower in ωB97M-V, by up to 0.08 eV. The relaxed TiBr2⁻ is taken as the quartet in every method. ωB97M-V is 0.47 eV from CCSD(T) for this value, so the main value is unsure.", "ωB97M-V": 2.5, "PBE0-D3(BJ)": 2.49, "r²SCAN-D4": 2.49, "B2GP-PLYP-D3(BJ)": 2.8, "CCSD(T)": 2.97}, {"member": "e⁻ + TiCp(NH2)2 → Ti(NH2)2⁻ + Cp (X = NH2, amido)", "note": "In the reference determinant of CCSD(T), Ti(NH2)2⁻ is a mixture of spins (⟨S²⟩ is 1.18, against 0.75 for a pure doublet), which makes CCSD(T) and B2GP-PLYP-D3(BJ) less sure.", "ωB97M-V": 3.79, "PBE0-D3(BJ)": 3.82, "r²SCAN-D4": 3.82, "B2GP-PLYP-D3(BJ)": 4.05, "CCSD(T)": 3.97}, {"member": "e⁻ + TiCp(OMe)2 → Ti(OMe)2⁻ + Cp (X = OMe, methoxo)", "note": "In the reference determinant of B2GP-PLYP-D3(BJ), Ti(OMe)2⁻ is a mixture of spins (⟨S²⟩ is 1.08, against 0.75 for a pure doublet), which makes B2GP-PLYP-D3(BJ) less sure.", "ωB97M-V": 3.44, "PBE0-D3(BJ)": 3.58, "r²SCAN-D4": 3.65, "B2GP-PLYP-D3(BJ)": 3.7}], "agreement": {"margin": 0.05, "all methods": {"on_each_member's_sign": {"agree": 6, "disagree": 0}, "on_each_pair's_order": {"agree": 12, "disagree": 2, "too_close_to_tell": 1}}, "PBE0-D3(BJ) against ωB97M-V": {"on_each_member's_sign": {"agree": 6, "disagree": 0}, "on_each_pair's_order": {"agree": 13, "disagree": 1, "too_close_to_tell": 1}, "mean_difference": 0.0383, "mean_absolute_difference_as_percent_of_the_mean_size": 2.6, "mean_absolute_difference_in_changes_between_members_as_percent_of_their_mean_size": 26.2}, "r²SCAN-D4 against ωB97M-V": {"on_each_member's_sign": {"agree": 6, "disagree": 0}, "on_each_pair's_order": {"agree": 13, "disagree": 2}, "mean_difference": 0.045, "mean_absolute_difference_as_percent_of_the_mean_size": 3.5, "mean_absolute_difference_in_changes_between_members_as_percent_of_their_mean_size": 34.3}, "B2GP-PLYP-D3(BJ) against ωB97M-V": {"on_each_member's_sign": {"agree": 6, "disagree": 0}, "on_each_pair's_order": {"agree": 14, "disagree": 0, "too_close_to_tell": 1}, "mean_difference": 0.248, "mean_absolute_difference_as_percent_of_the_mean_size": 7.5, "mean_absolute_difference_in_changes_between_members_as_percent_of_their_mean_size": 9.2}, "CCSD(T) against ωB97M-V": {"on_each_member's_sign": {"agree": 5, "disagree": 0}, "on_each_pair's_order": {"agree": 9, "disagree": 0, "too_close_to_tell": 1}, "mean_difference": 0.29, "mean_absolute_difference_as_percent_of_the_mean_size": 8.8, "mean_absolute_difference_in_changes_between_members_as_percent_of_their_mean_size": 22.4}}}]}